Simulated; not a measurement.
{"defect": "a dangling bond on N, backed by two Si and one Ga", "passivant": "H", "place": "1.1 Å into the amorphous Si₃N₄ from interface 1, the metal face, (0001), of Al₀.₂₅Ga₀.₇₅N under Si₃N₄", "stack": "Si₃N₄ on the polar faces of Al₀.₂₅Ga₀.₇₅N", "series": ["one dangling bond's passivants (at H152, a dangling bond on N, backed by two Si and one Ga) in a stack of Si₃N₄ on the polar faces of Al₀.₂₅Ga₀.₇₅N, by the passivant", "H on the dangling bonds in a stack of Si₃N₄ on the polar faces of Al₀.₂₅Ga₀.₇₅N", "H, at the dangling bond that H152 leaves in a stack of Si₃N₄ on the polar faces of Al₀.₂₅Ga₀.₇₅N, and in stacks of the same bonding, by the channel's share of Al"], "model": "The clean cell has 292 atoms and is 11.5 × 11.5 Å in the plane. It repeats 12 Å of Al₀.₂₅Ga₀.₇₅N and 11 Å of amorphous Si₃N₄, with no vacuum. In the plane the Al₀.₂₅Ga₀.₇₅N has r²SCAN's lattice constant of GaN (a = 3.184 Å). About a quarter of each plane's cations are Al, at random, but its band edges are an ordered alloy's. The film is one small network of about 3.0 g/cm³, which stands in for the glass. 10% of its atoms are H, which its band edges and permittivity leave out. Interface 1 has ten Ga–N and three Al–N bonds to the film. Interface 2 has seven N–Si bonds to the film, with three threefold N atoms left unbonded to it. Both faces' bonding was chosen by counting electrons, to fill every bond and to offset the crystal's polarisation. In r²SCAN the highest filled level, which lies mostly on N in the film, is 0.5 eV over the channel's valence edge. The cell has one twofold N atom, five fourfold N atoms and one fivefold Si atom. The cell has the bonds of a model of Si₃N₄ on the polar faces of GaN. That is one of 48 networks that were annealed by switching bonds under a model of springs, with 21 H atoms on chosen sorts of site. The learned potential PET-MAD relaxed the lowest, and r²SCAN chose among eight for a low energy, a clean gap, a small field in the channel and a usual density. The cell was aged until 47 anneals and pushes with PET-MAD proposed nothing that r²SCAN put 0.01 eV lower. r²SCAN then relaxed its atoms and its period. A real interface has many local structures, and this is only one.", "method": "Plane-wave PAW DFT in our DFT code, with waves that fade out about a cutoff of 510 eV and end at 561, the one k-point (¼, ¼, ¼) and 0.01 eV of Gaussian smearing. The meta-GGA r²SCAN and the screened hybrid HSE06 each relaxed all the atoms, at a fixed lattice. The learned potential PET-MAD, which knows no charge, relaxed 12 starts of the bare defect and 13 with the passivant, and proposed their forms. Rough neutral single points, and then the relaxed states' orbitals, suggested which charges could be stable with the Fermi level between about 0.0 and 5.1 eV on HSE06's scale below. No charge past ±4 was tried, nor past ±2 in a cell that differs from the clean one only by an O atom or an added H. r²SCAN relaxed the likeliest forms, and any that were built by rule, with the charge +1, 0 or −1 when bare and +2, +1 or 0 with the passivant. In each charge that the passivated one held, it also relaxed any new form among the lowest two that another learned potential found from those forms and 32 or more distortions. A state of the lone interstitial had counted only by a dangling bond that the defect had made further out, so its charge and those beside it then had two more rounds of the search from distortions. HSE06 relaxed the lowest of them, and further starts. Each charge's lowest state was then solved again with a free spin and a search for lower electronic states. A charge counts only if it stays at the defect, and its periodic images are removed by this study's own solution of Komsa and Pasquarello's model for layered dielectrics. The single points are only of the charges that HSE06 holds. So small a cell can't show a shallow level. A layer's band edges are calculated apart, in the same functional on a k-mesh, and lined up by the potential at its inner atoms. They are the bulk material's, and lack a thin layer's confinement, though a monolayer's are those of the lone sheet. A crystal's have r²SCAN's shift from spin–orbit coupling, which nothing else has, and a glass's lie in the tails of its bands. No energy has vibrations or temperature.", "known_errors": "Against 10 measured activation energies of H₂'s reaction with dangling bonds and of the H's loss, with zero-point terms, HSE06 was 0.35 eV off on average (16% of their size). That missed our marks, but beat predicting no change between like cases. The others' mean misses were: HISS 0.36 eV (17%), r²SCAN 0.39 eV (18%). At the Si and Ge of a channel, its barriers counted from H₂ in the gas were on average 0.33 eV too low (21%), and its energies to free an H atom 0.48 eV too high (18%). Some of the measured barriers count from H₂ dissolved in the oxide, which could move that first error by 0.1 eV (6%) either way. Those are all in Si, SiGe, SiC or SiO₂, and no other material's, passivant's or step's energy was checked. r²SCAN's anharmonic X–H stretches were on average 2.6% from 12 measured ones, some of them on free surfaces. That failed our check, as it did no better between like cases than predicting no change. Against 10 measured levels of dangling bonds at Si and SiC under SiO₂, HSE06 was 0.58 eV off on average (28% of the gap). That failed our check, as it did no better between like cases than predicting no change. On Si its +1/0 levels were on average 0.31 eV too low (28%), and its 0/−1 levels 0.13 eV too high (12%). On SiC those of a C adatom over a second-layer C, which may not be the measured centre, were 2.01 eV too high (62%). On the hollow site, which was tried afterwards, its +1/0 level was 0.43 eV too low (13%), and its 0/−1 level 0.92 eV too high (28%). Against 46 measured levels of main-group defects in bulk crystals, placed in the middle of such stacks' channels, HSE06 gave a value for 43, and was 0.13 eV off on average (7% of the gap). That missed our marks, but beat predicting no change between like cases. Against 24 measured levels of transition metals placed likewise, HSE06 was 0.18 eV off on average (13% of the gap). That passed our check. Against 9 measured levels in insulators, which are less surely assigned, HSE06 gave a value for 7, and was 0.54 eV off on average (8% of the insulator's calculated gap), mostly too low. That missed our marks, but beat predicting no change between like cases. Against 36 measured valence offsets at insulators, HSE06 was 0.73 eV off on average (36% of their size), mostly too low. That missed our marks, but beat predicting no change between like cases. HSE06's isotropic hyperfine couplings were a median of 22% from 9 measured ones. That missed our marks, but beat predicting no change between like cases. This stack's HSE06 barrier for holes from Al₀.₂₅Ga₀.₇₅N into amorphous Si₃N₄, at its (0001) face, is 0.83 eV (19% of the latter layer's calculated gap) under one laboratory's measurement. This stack's HSE06 barrier for electrons from Al₀.₂₅Ga₀.₇₅N into amorphous Si₃N₄, at its (0001) face, is 0.70 eV (94%) over one laboratory's measurement. At the nitride's K centre (a dangling bond on Si with three N behind it), HSE06 had the neutral's spin on that Si, as measured, at 6 of 6 sites, and the measured negative U at 2 of 6 sites (with no value at 1). The mean of its two levels was 1.22 eV too low (27% of the gap). This is no independent check. A 4×4 k-mesh moved r²SCAN's formation energies of seven defects by up to 0.03 eV (about 1%) in a stack on Si that is 12 Å wide, and a Si vacancy's by 0.18 eV (about 5%) in one of 11 Å. The search for forms had one round unless the method says two, and it can miss a lower one, above all in a glass. After one round, a harder search put some charge over 0.1 eV lower in r²SCAN in 18 of 70 random defects, by 0.55 eV on average (19% of those formation energies) and up to 1.3. After two, a third round did so in 8 of 50 others, by 0.47 eV on average (23% of those formation energies) and up to 1.0. A state with fewer than two unpaired electrons had our DFT code's light search for lower electronic states, and its standard one lowered none of 180 such states. In 139 defects, VASP's r²SCAN levels on the same structures differed by 0.02 eV on average (0.8% of the first layer's HSE06 gap). In 73 cases drawn at random, a wider search from another seed found a passivated form over 0.1 eV lower in r²SCAN for 21, by up to 3.44 eV (74% of its binding energy). In 69 cases, VASP's r²SCAN binding energy on the same structures differed by 0.03 eV on average (0.5%).", "notes": ["The passivated site is the clean stack's own, which was built round this H.", "In each charge the search preferred forms in which the passivant stays as a cap on that atom. One with other bonds can be lower.", "The lone interstitial: In HSE06's charge +1 it brings the new bond N245–H293. In HSE06's charge −1 it brings the new bonds H164–N175 and Si224–H293. In HSE06's charge 0 the defect's rebonding has left Si196 short of a bond, about 7 Å away and 0.7 Å into the amorphous Si₃N₄ from interface 2, the N face, (000-1), of Al₀.₂₅Ga₀.₇₅N under Si₃N₄. In HSE06's charge 0 the defect's rebonding has left Si224 short of a bond, about 4 Å away and 2.4 Å into the amorphous Si₃N₄ from interface 2, the N face, (000-1), of Al₀.₂₅Ga₀.₇₅N under Si₃N₄. In charge 0 an unpaired electron is centred there. A carrier on such an atom counts as staying at the defect, but the place given and the model of the images don't follow it there. In HSE06's charge −1 one of the stack's own H atoms has left its bond (N6–H164), which makes another defect. Its energy and levels include that reaction.", "In HSE06 the valence band of amorphous Si₃N₄ reaches into the gap of Al₀.₂₅Ga₀.₇₅N, to 0.69 eV, so a level or a Fermi level under that lies in that band.", "Bare: A level within about 1 eV of an edge of amorphous Si₃N₄ may be that of a carrier which the glass traps by itself, beside the defect.", "With the passivant: A level within about 1 eV of an edge of amorphous Si₃N₄ may be that of a carrier which the glass traps by itself, beside the defect.", "The interstitial H that some binding energies count from isn't at the named place in every charge. In HSE06 its charge −1 lies 3.3 Å into the amorphous Si₃N₄."], "conventions": "Edges, levels and orbitals count from each functional's own valence edge of Al₀.₂₅Ga₀.₇₅N, where that layer comes nearest to the bare defect, though a lone interstitial inside that layer counts from the edge at its own place. A built-in field makes that edge vary with depth, which moves any energy that changes the charge. A binding energy is what it takes to remove the passivant, and a reaction energy is negative where passivation gives energy off. An energy at an edge or at mid-gap has the Fermi level there in Al₀.₂₅Ga₀.₇₅N, and each defect in its lowest held charge. Atoms keep their numbers in the clean stack, added ones follow those, and z runs across the layers. Each near atom is at its periodic image nearest the defect, so a bond may cross the cell's edge. An IAO charge is an atom's charge in our DFT code's intrinsic atomic orbitals.", "band_edges_eV": {"HSE06": {"Al₀.₂₅Ga₀.₇₅N": {"valence": 0.0, "conduction": 3.72}, "amorphous Si₃N₄": {"valence": 0.69, "conduction": 5.13}}, "HISS": {"Al₀.₂₅Ga₀.₇₅N": {"valence": 0.0, "conduction": 4.6}, "amorphous Si₃N₄": {"valence": 0.62, "conduction": 5.89}}, "TASK": {"Al₀.₂₅Ga₀.₇₅N": {"valence": 0.0, "conduction": 3.68}, "amorphous Si₃N₄": {"valence": 0.77, "conduction": 5.28}}, "r²SCAN": {"Al₀.₂₅Ga₀.₇₅N": {"valence": 0.0, "conduction": 2.9}, "amorphous Si₃N₄": {"valence": 0.75, "conduction": 4.3}}, "G₀W₀ from HSE06, in the bulk crystal, on HSE06's scale, with no like correction to the defect's levels": {"known_error": "G₀W₀'s edges aren't shown to be better than the hybrids'. It has no vertex terms or vibrations, its gap of Si is 1.41 eV, or 26% over the 1.12 measured at room temperature, and a start from r²SCAN made seven crystals' gaps 6 to 15% narrower.", "Al₀.₂₅Ga₀.₇₅N": {"valence": -0.83, "conduction": 3.66}}}, "binding_energy_eV": {"against a free H atom": {"with both in charge 0": {"HSE06": 4.19, "HISS": 4.32, "r²SCAN": 4.03}, "at mid-gap": {"HSE06": 4.07, "HISS": 4.16, "r²SCAN": 3.92}, "at the conduction edge": {"HSE06": 2.21, "HISS": 1.86, "r²SCAN": 2.47}}, "against interstitial H, as found at one place 5.7 Å into the amorphous Si₃N₄": {"at mid-gap, where HSE06 gives that the charge +1": {"HSE06": 1.55, "r²SCAN": 1.46}, "at the conduction edge, where HSE06 gives that the charge −1": {"HSE06": -0.99, "r²SCAN": -0.52}}}, "reaction_energy_at_mid-gap_eV": {"exchanging atoms with H₂ molecules": {"HSE06": -1.81, "HISS": -1.9, "r²SCAN": -1.58}}, "effect on the gap of Al₀.₂₅Ga₀.₇₅N": {"bare, it has a deep level in the gap; with the passivant, it is neutral across the gap, apart from carriers that the stack's own atoms trap beside it": ["HSE06", "HISS", "TASK", "r²SCAN"]}, "lowest_held_charges_as_the_Fermi_level_rises_through_that_gap": {"bare": {"HSE06": ["+1", "0", "−1"], "HISS": ["+1", "0", "−1"], "TASK": ["+1", "0", "−1"], "r²SCAN": ["+1", "0", "−1"]}, "passivated": {"HSE06": ["+1 (with carriers in a trap beside the site)", "0"], "HISS": ["+1 (with carriers in a trap beside the site)", "0"], "TASK": ["+1 (with carriers in a trap beside the site)", "0"], "r²SCAN": ["+1 (with carriers in a trap beside the site)", "0"]}}, "charge_transition_levels_eV": {"bare": {"+1/0": {"HSE06": 1.51, "HISS": 1.81, "TASK": 0.7, "r²SCAN": 0.72}, "0/−1": {"HSE06": 1.74, "HISS": 2.14, "TASK": 1.32, "r²SCAN": 1.33}}, "passivated": {"+1/0, with carriers in a trap beside the site": {"HSE06": 0.77, "HISS": 1.11, "TASK": 0.31, "r²SCAN": 0.42}}}, "agreement_of_the_functionals": {"spread_of_the_binding_energy_at_mid-gap": "0.24 eV, or 6% of HSE06's binding energy", "all_give_the_reaction_with_the_elements_one_sign": true}, "bare_at_mid-gap_in_HSE06": [{"charge": "−1", "net_spin_moment_mu_B": 0, "atoms": [{"atom": "N151", "bonds_angstrom": {"Si208": 1.729, "Si211": 1.735, "Ga148": 1.878}, "bond_angles_degrees": [107.2, 117.3, 118.7], "iao_charge": -1.08, "iao_charge_in_the_clean_stack": -0.93}], "largest_move_of_a_host_atom_angstrom": {"within 5 Å": 0.13, "beyond": 0.08}, "localised_orbitals": [{"eV": 1.21, "spin": "both", "filling": 1.0, "share_on_the_near_atoms": 0.86, "largest_shares": {"N151": 0.45, "N185": 0.11, "N253": 0.1, "N243": 0.08}}], "included_correction_for_periodic_images_eV": 0.12}], "passivated_in_HSE06": [{"charge": "+1", "net_spin_moment_mu_B": 1, "atoms": [{"atom": "N151", "bonds_angstrom": {"H152": 1.028, "Si208": 1.824, "Si211": 1.828, "Ga148": 1.967}, "bond_angles_degrees": [103.4, 104.2, 105.4, 106.4, 116.5, 119.1], "iao_charge": -0.93, "iao_charge_in_the_clean_stack": -0.93}, {"atom": "H152", "bonds_angstrom": {"N151": 1.028}, "iao_charge": 0.3, "iao_charge_in_the_clean_stack": 0.3}, {"atom": "N261", "bonds_angstrom": {"Si193": 1.765, "Si214": 1.796, "Ga138": 2.061}, "bond_angles_degrees": [102.8, 120.6, 136.1], "iao_charge": -0.74, "iao_charge_in_the_clean_stack": -1.07}], "distances_across_the_defect_angstrom": {"N151–H152": 1.03}, "largest_move_of_a_host_atom_angstrom": {"within 5 Å": 0.12, "beyond": 0.08}, "hirshfeld_spins": {"N261": 0.61, "N281": 0.15}, "hyperfine_couplings_MHz": [{"atom": "N261", "isotope": "N-14", "isotropic": 28.3, "principal_values": [-6.4, -6.0, 97.2]}, {"atom": "N281", "isotope": "N-14", "isotropic": 31.8, "principal_values": [22.5, 22.8, 49.9]}, {"atom": "Si193", "isotope": "Si-29", "isotropic": 28.6, "principal_values": [27.7, 28.3, 29.7]}, {"atom": "Si214", "isotope": "Si-29", "isotropic": 18.9, "principal_values": [17.9, 18.9, 19.7]}], "localised_orbitals": [{"eV": 1.35, "spin": "down", "filling": 0.0, "share_on_the_near_atoms": 0.63, "largest_shares": {"N261": 0.57, "N281": 0.14}}], "included_correction_for_periodic_images_eV": 0.11}, {"charge": "0", "net_spin_moment_mu_B": 0, "atoms": [{"atom": "N151", "bonds_angstrom": {"H152": 1.031, "Si208": 1.824, "Si211": 1.829, "Ga148": 1.964}, "bond_angles_degrees": [103.7, 104.5, 105.4, 106.0, 116.5, 119.0], "iao_charge": -0.93, "iao_charge_in_the_clean_stack": -0.93}, {"atom": "H152", "bonds_angstrom": {"N151": 1.031}, "iao_charge": 0.3, "iao_charge_in_the_clean_stack": 0.3}], "distances_across_the_defect_angstrom": {"N151–H152": 1.03}, "largest_move_of_a_host_atom_angstrom": {"within 5 Å": 0.0, "beyond": 0.0}, "included_correction_for_periodic_images_eV": 0.0, "near_atoms_angstrom": {"N151": [-0.33, 0.33, -0.21], "H152": [0.33, -0.33, 0.21], "Si208": [-1.98, -0.3, 0.26], "Si211": [0.13, 1.97, 0.45], "Ga148": [-0.16, 0.0, -2.14], "N185": [0.91, -1.48, 1.34], "H186": [0.8, -2.22, 0.64], "N169": [-1.92, -0.55, 1.93], "Si199": [-0.51, -1.4, 2.36], "N276": [1.74, 2.29, -0.12], "N266": [-2.19, -1.92, -0.28], "N275": [-0.04, 1.92, 2.2], "Si193": [2.52, -0.96, 1.46], "N122": [1.17, -1.37, -2.54], "N253": [-1.14, 2.94, -0.17], "N243": [-3.05, 0.9, -0.17], "N123": [0.33, 1.77, -2.72], "N261": [3.3, -0.59, -0.01], "N130": [-1.93, -0.55, -2.71]}}], "hydrogen's_vibrations_in_r²SCAN": {"charge": "0", "stretches_with_only_that_bond's_atoms_moving_per_cm": [{"bond": "N151–H152", "length_angstrom": 1.033, "with_H": {"harmonic": 3077, "anharmonic_fundamental": 2803}, "with_D": {"harmonic": 2249, "anharmonic_fundamental": 2103}}], "harmonic_modes_of_its_H_with_all_other_atoms_held_per_cm": [1079, 1190, 2985], "their_zero_point_energy_eV": {"H": 0.326, "D": 0.23}}, "charges_tried_and_not_held_with_the_passivant": {"HSE06": {"+2": "a hole lay in the stack's own filled states, wholly or in part"}, "r²SCAN": {"+2": "a hole lay in the stack's own filled states, wholly or in part"}}, "run_times": ["r²SCAN relaxation in our DFT code, 37 runs (291 to 293 atoms): 58 to 871 s each on 16 vCPUs (AMD EPYC, AMD EPYC 9755, Intel Xeon, Intel Xeon 6975P-C).", "search of the defect's forms with the learned potential PET-MAD, 4 runs (291 to 293 atoms): 175 to 636 s each on 16 vCPUs (AMD EPYC).", "r²SCAN single point with a search for lower states in our DFT code, 9 runs (291 to 293 atoms): 116 to 541 s each on 16 vCPUs (AMD EPYC, AMD EPYC 9755, Intel Xeon, Intel Xeon 6975P-C).", "r²SCAN rough single points on the proposed forms in our DFT code, 6 runs (291 to 293 atoms): 94 to 374 s each on 16 vCPUs (AMD EPYC, Intel Xeon).", "HSE06 relaxation in our DFT code, 5 runs (292 to 293 atoms): 342 to 1,781 s each on 16 vCPUs (AMD EPYC, AMD EPYC 9755, Intel Xeon 6975P-C).", "HSE06 single point with a search for lower states in our DFT code (292 atoms): 37 s on one H200.", "HSE06 relaxation in our DFT code, 3 runs (291 atoms): 20 to 35 s each on one H200.", "HSE06 single point with a search for lower states in our DFT code, 8 runs (291 to 293 atoms): 557 to 1,173 s each on 32 vCPUs (AMD EPYC, AMD EPYC 9755, Intel Xeon).", "HISS single point with a search for lower states in our DFT code, 4 runs (291 to 292 atoms): 50 to 59 s each on one H200.", "TASK single point with a search for lower states in our DFT code, 6 runs (291 to 292 atoms): 129 to 307 s each on 16 vCPUs (AMD EPYC).", "relaxations with a learned potential, and not DFT, 12 runs (292 to 293 atoms): 7 to 20 s each on one shared H100.", "HSE06 relaxation in our DFT code, 2 runs (292 to 293 atoms): 917 to 1,256 s each on 32 vCPUs (Intel Xeon).", "HISS single point with a search for lower states in our DFT code, 2 runs (292 atoms): 692 to 1,010 s each on 32 vCPUs (AMD EPYC, Intel Xeon).", "r²SCAN displacements of hydrogen in our DFT code (292 atoms): 701 s on 16 vCPUs (Intel Xeon 6975P-C).", "r²SCAN relaxation in our DFT code, 10 runs (292 to 293 atoms): 12 to 26 s each on one H100.", "r²SCAN single point with a search for lower states in our DFT code, 3 runs (293 atoms): 14 to 20 s each on one H100.", "HSE06 relaxation in our DFT code, 3 runs (293 atoms): 18 to 31 s each on one H100.", "HSE06 single point with a search for lower states in our DFT code (293 atoms): 40 s on one H100."]}